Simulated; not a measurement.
{"formula": "Y6AlTe2", "space_group": "P-62m", "property": "plasma frequency and Fermi velocity", "method": {"name": "r²SCAN+rVV10", "program": "The DFT code and BoltzTraP2 26.3.1", "known_error": "In our tests on 28 metals, its plasma frequencies missed the measured ones by 13% in the median and were mostly too high, most of all in the magnets Fe and FeSn, at 1.7 and 2.6 times the measured."}, "notes": ["BoltzTraP2 interpolated the bands from 90 irreducible k-points. The sums over the Fermi surface are at 300 K, without spin–orbit coupling. The plasma frequency is Drude's, unscreened. All electrons are taken to have one mean free path λ, which isn't calculated. Correlations that make electrons heavier are left out.", "These are the figures of the magnetic order that is given, and can change much with that order."], "caution": "The crystal's structure or ground state is in some doubt; see the notes after the results.", "values": {"plasma_frequency_eV": 1.84, "rms_fermi_velocity_1e5_m_per_s": 2.29, "resistivity_times_mean_free_path_1e-16_ohm_m2": 39.4, "lowest_plasma_frequency_eV": 1.33, "highest_plasma_frequency_eV": 2.57, "resistivity_times_mean_free_path_along_best_axis_1e-16_ohm_m2": 22.9, "resistivity_times_mean_free_path_along_worst_axis_1e-16_ohm_m2": 61.5, "spin_polarisation_of_current_percent": 61}, "structure": {"cell": {"a": 8.224, "c": 4.265}, "sites": [["Y", "3f", 0.4027, 0, 0], ["Y", "3g", 0.7528, 0, 0.5], ["Al", "1a", 0, 0, 0], ["Te", "2d", "1/3", "2/3", 0.5]], "relaxed_in": "r²SCAN+rVV10", "starting_structure": "a calculated one from the Alexandria database"}, "ground_state": {"method": "r²SCAN+rVV10", "program": "dft", "energy_above_hull_meV_per_atom": 37, "magnetic_order": "ferromagnetic", "kind_of_order_is_decided_in_this_method": false}, "notes_on_the_results": {"notes": ["The plasma frequency is 1.33 eV in the ab plane and 2.57 along c, with a root mean square of 1.84.", "The resistivity times λ is 61.5 × 10⁻¹⁶ Ω m² in the ab plane and 22.9 along c, with a harmonic mean of 39.4.", "The mean plasma frequency is 1.65 eV for the majority spin and 0.82 eV for the minority spin, which add in squares. In these sums the two spins have 0.25 and 0.44 states per eV and atom, with root-mean-square velocities of 3.43 and 1.27 × 10⁵ m/s. With one relaxation time, the current's spin polarisation is 61%, in favour of the majority spin.", "The remaining notes are on the crystal's structure and ground state.", "Another structure of this formula, one built by analogy with a form of Lu₆CuTe₂, in space group Pnma, lies 37 meV per atom below the crystal.", "The magnetic order is undecided, since the lowest states are too close to rank with confidence. DFT often gives a metal weak moments that the real one lacks, so this one's may not be real."]}, "run_times": {"this_property": ["r²SCAN+rVV10 single point with band energies, 3 runs (9 atoms, 432 k-points, spin-polarised): from 31 s (bands at 42 k-points) to 62 s (bands at 320 k-points) on 16 vCPUs (Intel Xeon), summing to 2.3 min.", "BoltzTraP2, band interpolation and Boltzmann transport, 2 runs (9 atoms, 13 bands): 3 s (42 irreducible k-points) and 3 s (90 irreducible k-points) on 4 vCPUs (Intel Xeon).", "Together these used 37 vCPU-minutes."]}}